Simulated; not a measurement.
{"formula": "CsTlBeBr4", "space_group": "P2_1/m", "property": "band gap", "method": {"name": "HSE06, without phonons or spin–orbit coupling, but for the values that name the coupling", "program": "dft", "known_error": "In our tests on ten halides of Tl or Pb, HSE06 without spin–orbit coupling missed the measured gap by 0.3 eV on average, either way."}, "notes": ["HSE06's band edges were sought on its k-mesh, at points where the ground state's bands lie at or near their edges, and where its own levels pointed to a narrower gap. So a place that symmetry doesn't fix is usually taken from those bands, and is only rough.", "The change that spin–orbit coupling makes to the gap is from HSE06 made self-consistent with it.", "In our tests on five halides of Tl or Pb, HSE06's gap with the coupling was 0.4 to 1.0 eV narrower than the measured one.", "Coordinates of k are in the reciprocal axes of the conventional cell."], "values": {"band_gap_eV": 4.46, "gap_type": "indirect", "valence_top_at": "zone-boundary point k = (0.5, 0, −0.5)", "conduction_bottom_at": "near k = (0.5, 0.36, −0.49)", "least_direct_gap_eV": 4.5, "least_direct_gap_at": "near k = (0.5, 0.31, −0.5)", "band_gap_with_spin_orbit_eV": 4.1, "least_direct_gap_with_spin_orbit_eV": 4.14}, "structure": {"cell": {"a": 6.611, "b": 7.237, "c": 9.776, "beta": 107.06}, "sites": [["Cs", "2e", 0.2505, 0.25, 0.3932], ["Tl", "2e", 0.6704, 0.25, 0.9728], ["Be", "2e", 0.1241, 0.25, 0.7803], ["Br", "2e", 0.1802, 0.25, 0.0159], ["Br", "2e", 0.7864, 0.25, 0.6674], ["Br", "4f", 0.2726, 0.0028, 0.7249]], "relaxed_in": "r²SCAN+rVV10", "starting_structure": "a calculated one from the Alexandria database"}, "ground_state": {"method": "r²SCAN+rVV10", "program": "dft", "energy_above_hull_meV_per_atom": 0, "band_gap_eV": 3.98, "band_gap_with_spin_orbit_eV": 3.6, "magnetic_order": "none"}, "run_times": {"this_property": ["HSE06 single point with band energies, 2 runs (14 atoms, 12 k-points): 9 s (bands at 4 k-points) and 28 s (bands at 8 k-points) on 16 vCPUs.", "HSE06+SOC single point with band energies (14 atoms, 12 k-points, bands at 4 k-points): 61 s on 16 vCPUs (AMD EPYC).", "Together these used 26 vCPU-minutes."]}}